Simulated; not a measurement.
{"formula": "Bi2ZnZrO6", "space_group": "R3", "property": "point defect", "of": {"defect": "interstitial H"}, "method": {"name": "r²SCAN supercell at one k-point, searched from several starting structures in PBEsol, corrected for its size, and set against HSE06's band edges", "program": "VASP 6.6.1, with our DFT code for the band edges and the permittivity, and pydefect 0.10.1 for the correction", "known_error": "Hydrogen's levels were 0.07 eV from measured ones on average in eight semiconductors, though in wide gaps it came out deep where a shallow state is also seen; formation energies were 0.5 eV off for Schottky and Frenkel pairs, nearly all in halides, and a like calculation of neutral oxygen vacancies was 0.8 eV off."}, "notes": ["Charges from +1 to −1 were calculated, in a supercell of 60 atoms whose images lie 10.0 Å apart. There, at one mean-value k-point, away from Γ, VASP relaxed twelve defect structures with PBEsol, and then, with r²SCAN, the best at each charge that the defect held. A relaxation stops, often at its first step in the second functional, once it is predicted to gain under 4 meV more in the first or 8 meV in the second, and that gain is counted. One that runs out of steps may have up to 50 meV left. The size correction (after Kumagai and Oba) uses a static permittivity of 26 to 39 by axis.", "Only its likeliest places were calculated, so a lower one may have been missed. Only the nearest neighbours are listed, so longer bonds may be left out. In such a compound of Bi, HSE06's gap may be too wide as well as too narrow, and the levels' depths err with it. The edges' error also passes into the formation energies of charged states, and of those with a shallow or localised carrier.", "The remaining notes are on the crystal's structure and ground state.", "With spin–orbit coupling a gap in r²SCAN is usually too narrow, so it needn't be nearer the real one than the gap without."], "structure": {"cell": {"a": 5.761, "c": 14.417}, "sites": [["Bi", "3a", 0, 0, 0], ["Bi", "3a", 0, 0, 0.4999], ["Zn", "3a", 0, 0, 0.2215], ["Zr", "3a", 0, 0, 0.7154], ["O", "9b", 0.0991, 0.3549, 0.7763], ["O", "9b", 0.0974, 0.7345, 0.2766]], "relaxed_in": "r²SCAN", "starting_structure": "a calculated one from the Alexandria database"}, "values": {"host_band_gap_eV": 4.26, "stable_charges": [1, -1], "transition_levels": [{"charges": "+1/-1", "above_valence_band_eV": 3.03, "below_conduction_band_eV": 1.23}], "formation_energy_with_fermi_level_at_valence_band_top_eV": {"+1": -1.57, "-1": 4.49}, "formation_energy_with_fermi_level_in_mid_gap_eV": 0.56, "growth_for_these_energies": {"favours_the_defect": "most", "chemical_potentials_from_elements_at_0_K_eV": {"H": -0.71}, "in_equilibrium_with": ["H₂ gas at 1000 K and 1 bar"]}}, "ground_state": {"method": "r²SCAN", "program": "our DFT code", "energy_above_hull_meV_per_atom": 74, "magnetic_order": "none"}, "notes_on_the_results": {"notes": ["Aligned by the mean electrostatic potential, HSE06's valence-band top lies 0.63 eV below r²SCAN's, and its conduction-band bottom 0.19 eV above r²SCAN's, whose gap is 3.45 eV with the supercell's settings. These values leave out spin–orbit coupling, which narrows the ground state's gap by 0.44 eV. Unless it is said below, a deep level stays put while those edges move, so its depth changes by that edge's shift.", "The level (+1/−1) takes more than one electron at once (negative U), and there the charge 0 lies 0.46 eV higher with its electron self-trapped (and its self-interaction taken out).", "At a charge of +1, it has 1 O at 1.00 Å. At a charge of −1, it has 1 Bi at 1.85 Å and 1 Zr at 1.95 Å.", "The following capture's numbers are only for information, and aren't settled, since one of its two states is never stable. At a charge of 0 the defect can capture a hole from the valence-band top, which frees 3.49 eV. The atoms then move, by 5.8 amu^½ Å in mass-weighted distance, and give 1.74 eV to phonons, so the emission peaks at 1.74 eV. Of that relaxation, 0.33 eV is the correction for the cell's size, mostly for the ions' polarisation beyond it. The motion and its forces are only those within the cell. By the forces that set off that motion, the phonons' mean energy is 49 meV, and so the Huang–Rhys factor is 35. That makes the band 0.69 eV wide at half its height in the cold, and 0.80 eV at 300 K. The two states' parabolas cross 0.44 eV up, which is the classical barrier to capture without light. Any error in HSE06's gap passes into these energies. This capture is at the level (+1/0), 3.49 eV above the valence-band top and 0.77 eV below the conduction-band bottom. That isn't among the levels above, since the state at a charge of 0 misses being stable by 0.46 eV where it comes nearest. In that state the electron traps itself. 55% of its orbital is on one Bi, with 19% in all on two O nearby. The Bi's 5 bonds to O, of 2.19 to 2.47 Å, change by between −0.12 and +0.51 Å. The Bi moves 0.23 Å relative to those neighbours.", "With the Fermi level at the valence-band top, the formation energy is 1.92 eV at a charge of 0. By these runs that charge is never stable.", "H₂ is taken as no richer than at 1000 K and 1 bar, and all else is at 0 K. Steam and hydrogen's other gaseous compounds are counted only as solids at 0 K, so in a crystal that hydrogen reduces easily the true formation energy is higher. With the Fermi level less than 1.57 eV above the valence-band top its energy is below zero, so it would form until it had pushed the Fermi level back.", "The remaining notes are on the crystal's structure and ground state.", "Without spin–orbit coupling, a wide gap in r²SCAN of an oxide of Bi is typically within about 10% of the measured edge of absorption."]}, "run_times": {"this_property": ["Our DFT code, r²SCAN single point (10 atoms, 4×4×4 k-mesh): 6 s on 4 vCPUs (AMD EPYC).", "Our DFT code, HSE06 single point with band energies (10 atoms, 50 k-points, bands at 2 k-points): 28 s on 16 vCPUs (Intel Xeon).", "Our DFT code, r²SCAN single point with band energies (10 atoms, 5×5×5 k-mesh, bands at 4 k-points): 9 s on 4 vCPUs (AMD EPYC).", "Our DFT code, r²SCAN DFPT Γ-point phonons, permittivity and Born charges with their ground state (10 atoms, 4×4×4 k-mesh, further k-points of its own for the field's response): 21 s on 16 vCPUs (AMD EPYC).", "pydefect, finite-size charge corrections, 19 runs: 2 to 4 s each on 4 vCPUs, summing to 50 s.", "Its runs, timed or not, include those on the perfect crystal, and any on an element, but not those behind its hull of competing phases."]}}